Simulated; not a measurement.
{"formula": "HfTiSn", "space_group": "P4/nmm", "property": "magnetic ground state among collinear orders", "method": {"name": "r²SCAN", "program": "dft", "known_error": "On metals with no moment on V to Ni or in an f shell in our tests, it told rightly whether a magnet has a net moment or is an antiferromagnet in 4 of 7, gave moments to 7 of 18 that have no magnetic order, and made weak magnets' moments several times too large. Its competing phases and elements may have used any of our builds. Put on one zero, their energies agreed within 0.13 meV per atom in nine of ten, but about one magnetic run in fifty ended in another state."}, "notes": ["The moments are spins alone, and a site's is that within a sphere whose radius is about 0.4 of its atom's shortest bond.", "The values with spin–orbit coupling rest on a further run, with no atom moved and the spins started along c. All the others leave it out.", "r²SCAN can give a metal moments that are too large, or that the real one lacks, and can choose the wrong order."], "caution": "Some of these results are doubtful; see the notes after them.", "values": {"magnetic_order": "antiferromagnetic", "kind_of_order_is_decided_in_this_method": true, "net_moment_μB_per_formula_unit": 0.0, "site_moments_μB": {"Ti": [0.81, -0.81]}, "with_spin_orbit": {"sizes_of_spin_moments_μB": {"Ti": 0.82}}, "without_it_on_the_same_k_points": {"sizes_of_spin_moments_μB": {"Ti": 0.81}}, "list_of_orders": [{"order": "the ground state's order (spins opposed in 1/4 of the Ti–Ti pairs at 2.83 Å, half at 4.01 Å and none at 7.70 Å)", "energy_meV_per_magnetic_atom": -4.9}, {"order": "parallel spins", "energy_meV_per_magnetic_atom": 0}, {"order": "spins opposed in none of the Ti–Ti pairs at 2.83 Å, none at 4.01 Å and all at 7.70 Å", "energy_meV_per_magnetic_atom": 3.8}, {"order": "spins opposed in half of the Ti–Ti pairs at 2.83 Å, half at 4.01 Å and none at 7.70 Å", "energy_meV_per_magnetic_atom": 19.3}]}, "structure": {"origin_choice": 2, "cell": {"a": 4.001, "c": 7.717}, "sites": [["Hf", "2c", 0.25, 0.25, 0.3584], ["Ti", "2a", 0.75, 0.25, 0], ["Sn", "2c", 0.25, 0.25, 0.7365]], "relaxed_in": "r²SCAN", "starting_structure": "a calculated one from the Alexandria database"}, "ground_state": {"method": "r²SCAN", "program": "dft", "energy_above_hull_meV_per_atom": 23}, "notes_on_the_results": {"notes": ["By their coarse meshes of k-points, the list's energies can be several meV off.", "Spins are opposed in 1/4 of the Ti–Ti pairs at 2.83 Å and in half at 4.00 Å. The spins form (110) layers 2.8 Å apart, two up and two down.", "This is the lowest state found from ten collinear starts. The list's distances and energies, per Ti, are from rougher runs with fewer k-points, on the structure relaxed from parallel spins. With the two compared states relaxed and with the full k-points, this state lies 4.2 meV per Ti below parallel spins. The list leaves out further states, from +20 up.", "By our own fit to the orders' energies, the couplings compete. So a non-collinear order, which this search leaves out, is likely to be lower.", "In its magnetic order, a distortion shifts atoms by up to 0.02 Å, which is averaged out in the structure that is given."]}}